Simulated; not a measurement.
{"formula": "Ba2YCu3O6", "space_group": "P4/mmm", "property": "magnetic ordering temperature, exchange couplings and magnons", "method": {"name": "r²SCAN linear response, with a classical Monte Carlo", "program": "The DFT code and UppASD 6.0.2"}, "notes": ["These values belong to the calculated collinear order, which may well not be the real one, and another order would have others.", "The spins are turned slightly, with all the electrons free to relax, and the energy is mapped on E = −Σ J e·e over pairs of unit vectors, so a positive J favours parallel spins.", "The Curie–Weiss temperature is much rougher than an ordering temperature, and can have the wrong sign where couplings compete.", "A coupling's neighbours are the number of such pairs that an atom of its first site has, on average.", "With the same couplings, quantum spins S would have mean-field and Curie–Weiss temperatures (S + 1)/S times as large as these classical ones.", "An element's sites are numbered as they come in the structure.", "The remaining notes are on the crystal's structure and ground state.", "r²SCAN can choose the wrong magnetic order, or give one to a crystal that really has none."], "caution": "Some of these results are doubtful; see the notes after them.", "structure": {"cell": {"a": 3.841, "c": 11.934}, "sites": [["Ba", "2g", 0, 0, 0.3057], ["Y", "1a", 0, 0, 0], ["Cu", "1d", 0.5, 0.5, 0.5], ["Cu", "2h", 0.5, 0.5, 0.1346], ["O", "2h", 0.5, 0.5, 0.3495], ["O", "4i", 0, 0.5, 0.1203]], "relaxed_in": "r²SCAN", "starting_structure": "a calculated one from the Materials Project"}, "values": {"neel_temperature_K": 241, "mean_field_temperature_K": 411, "curie_weiss_temperature_K": -341, "model_keeps_the_order": true, "magnon_bandwidth_meV": 464, "fastest_magnon_speed_km_per_s": 150, "slowest_magnon_speed_km_per_s": 6.6, "mean_spins_with_what_they_induce_μB": {"Cu2": 0.63}, "chief_couplings": [{"pair": "Cu2–Cu2", "distance_Å": 3.21, "neighbours": 1, "spins": "opposed", "J_meV": -2.7}, {"pair": "Cu2–Cu2", "distance_Å": 3.84, "neighbours": 4, "spins": "opposed", "J_meV": -20.8}, {"pair": "Cu2–Cu2", "distance_Å": 5.01, "neighbours": 4, "spins": "parallel", "J_meV": 0.5}, {"pair": "Cu2–Cu2", "distance_Å": 5.43, "neighbours": 4, "spins": "parallel", "J_meV": 5.9}, {"pair": "Cu2–Cu2", "distance_Å": 7.68, "neighbours": 4, "spins": "parallel", "J_meV": -5.2}, {"pair": "Cu2–Cu2", "distance_Å": 8.59, "neighbours": 8, "spins": "opposed", "J_meV": -1.3}, {"pair": "Cu2–Cu2", "distance_Å": 10.87, "neighbours": 4, "spins": "parallel", "J_meV": 2.0}]}, "measured": ["The measured magnetic order is antiferromagnetic, k = (1/2, 1/2, 0), at 40 K, by neutron diffraction, on coaligned single crystals (Náfrádi et al., arXiv:1601.01076, 2016).", "The measured Néel temperature is 420 K, by neutron diffraction, on coaligned single crystals (Náfrádi et al., arXiv:1601.01076, 2016).", "A real order can be non-collinear, or repeat over a longer distance than any of the few arrangements that are calculated.", "Measured: Néel temperature 415 K (3D ordering).", "Measured: Néel temperature 420 K.", "Measured: Néel temperature 400 K."], "ground_state": {"method": "r²SCAN", "program": "dft", "energy_above_hull_meV_per_atom": 0, "magnetic_order": "antiferromagnetic"}, "notes_on_the_results": {"notes": ["In this calculation it is an insulator, with a gap of 0.16 eV. That is judged on a k-mesh, between whose points so narrow a gap may close.", "All of one atom's couplings add up to: Cu2 +106 meV. In such a sum each counts as positive where it favours this order. The model fades them out between 7 and 14 Å, and each sum is of the faded ones, though the chief couplings are given whole. In the model, parallel spins lie 97 meV per spin above this order, with the structure held.", "In the model this order is stable against every small turn, so no spiral, canting or other order lies lower.", "In one direction its order has next to no stiffness, since its layers or chains are hardly coupled or since couplings cancel, and a lone layer or chain of such spins never quite orders. So the Monte Carlo's figure is only an estimate: the temperature at which the order spreads across the finite sample that was simulated, or across one of its layers. Whether and where the real crystal orders would depend on its anisotropy and on quantum fluctuations, which are left out.", "The magnons are from linear spin-wave theory without anisotropy. The highest magnons lie above this calculation's gap of about 0.16 eV, though the theory assumes that they lie far below the electrons' own excitations. So their bandwidth may be far too high.", "The response is on a k-mesh of 72 points, with a smearing of 0.05 eV. The DFT code warned that this smearing is too wide for a gap on that mesh, so the couplings may be far from those at 0 K.", "On Cu, r²SCAN's magnons are probably too high, as Sr₂CuO₂Cl₂'s are by nearly half.", "The remaining notes are on the crystal's structure and ground state.", "Without a U, the gap in r²SCAN of a compound with moments on an open d shell can be several times too narrow."]}, "run_times": {"this_property": ["r²SCAN single point (24 atoms, 75 k-points, spin-polarised, light settings): 17 s on 4 vCPUs (AMD EPYC).", "r²SCAN single point with exchange couplings (24 atoms, 72 k-points, spin-polarised): 3.7 min on 16 vCPUs (Intel Xeon).", "UppASD, classical Heisenberg Monte Carlo temperature scan with the model's ground state and spin waves (4 spins and 248 couplings per cell, supercells of some thousands of spins): 4.4 min on 2 vCPUs (AMD EPYC).", "Together these used 69 vCPU-minutes."]}}